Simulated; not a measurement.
{"formula": "Tl2HfO3", "space_group": "P2_1/m", "property": "relaxed structure and formation energy", "method": {"name": "r²SCAN+rVV10", "program": "our DFT code", "known_error": "On crystals of molecules or chains in our tests, it missed measured formation enthalpies by 0.07 eV per atom and volumes by 3% on average. Its competing phases and elements may have used any of our builds. Put on one zero, their energies agreed within 0.13 meV per atom in nine of ten, but about one magnetic run in fifty ended in another state."}, "notes": ["DFT took every step of the relaxation. No distortion of lower symmetry was looked for, except any that an order of spins or orbitals brings, so the crystal may be unstable against one.", "The values with spin–orbit coupling rest on a further run, with no atom moved. All the others leave it out. In our tests on six compounds, our DFT code and VASP differed by 0.01 eV per atom on average in the coupling's effect on the formation energy.", "The hull is built from a list of measured and predicted phases of these elements, in the same method. Most of those were relaxed by a learned potential and then loosely by DFT, which in a few left the potential's cell as it was.", "In our tests the cohesive energies of 22 transition metals missed by 0.4 eV per atom on average, and a compound carries its elements' errors in proportion.", "Without spin–orbit coupling, which lowers free atoms of Tl, Pb, Bi and Po, the cohesive energy is too high.", "A label such as Tl1 counts that element's sites, in the structure's order.", "The formation energy is relative to hcp Tl, hcp Hf and O₂ molecules.", "The gap in r²SCAN+rVV10 is typically 20 to 30% too narrow, by our tests.", "With spin–orbit coupling a gap in r²SCAN+rVV10 is usually too narrow, so it needn't be nearer the real one than the gap without."], "caution": "Some of these results are doubtful; see the notes after them.", "structure": {"cell": {"a": 7.393, "b": 3.277, "c": 8.861, "beta": 100.11}, "sites": [["Tl", "2e", 0.0188, 0.25, 0.3325], ["Tl", "2e", 0.2454, 0.25, -0.007], ["Hf", "2e", 0.5483, 0.25, 0.6677], ["O", "2e", 0.355, 0.25, 0.4639], ["O", "2e", 0.5319, 0.25, 0.2196], ["O", "2e", 0.8056, 0.25, 0.7964]], "relaxed_in": "r²SCAN+rVV10", "before_relaxation": {"source": "a calculated one, made by putting other elements into a structure from the Materials Project or the Crystallography Open Database and relaxing it with the learned potential PET-OMat", "space_group": "P2_1/m", "cell": {"a": 7.832, "b": 3.317, "c": 9.574, "beta": 104.64}, "sites": [["Tl", "2e", 0.0396, 0.25, 0.3244], ["Tl", "2e", 0.2622, 0.25, 0.0165], ["Hf", "2e", 0.5448, 0.25, 0.6592], ["O", "2e", 0.3605, 0.25, 0.4585], ["O", "2e", 0.5304, 0.25, 0.2439], ["O", "2e", 0.7947, 0.25, 0.7955]]}}, "values": {"formation_energy_eV_per_atom": -2.211, "energy_above_hull_meV_per_atom": 61, "cohesive_energy_eV_per_atom": 5.53, "band_gap_eV": 1.74, "gap_is_direct": false, "least_direct_gap_eV": 2.07, "density_g_per_cm3": 9.98, "volume_Å3_per_atom": 17.61, "magnetic_order": "none", "formation_energy_with_spin_orbit_eV_per_atom": -2.163, "band_gap_with_spin_orbit_eV": 1.59, "least_direct_gap_with_spin_orbit_eV": 1.92, "dimensions_of_bonding": 1, "is_polar": false, "nearest_neighbours_Å": {"Hf–O": 2.04, "Tl–O": 2.49}, "neighbours": {"Tl1": "3 O (2 at 2.49 and 1 at 2.55 Å) [distorted TlO₃ trigonal pyramid]", "Tl2": "3 O (2 at 2.56 and 1 at 2.65 Å) and 2 Tl at 3.28 Å [TlO₃, with angles of 69 and 80°; 2 more O at 3.17 Å]", "Hf": "6 O at 2.04 to 2.20 Å [HfO₆ octahedron, angles 77 to 105°]", "O1": "3 Hf (1 at 2.10 and 2 at 2.20 Å) and 1 Tl at 2.55 Å", "O2": "2 Hf at 2.06 Å (105° apart) and 1 Tl at 2.65 Å", "O3": "1 Hf at 2.04 Å and 4 Tl (2 at 2.49 and 2 at 2.56 Å)"}, "shortest_distances_of_other_pairs_Å": {"Hf–Hf": 3.28, "Tl–Hf": 3.53}, "lowest_mixture_of_other_formulas": [{"formula": "HfO2", "space_group": "P2_1/c", "share_of_atoms": 0.5, "formation_energy_eV_per_atom": -3.864, "structure_is_from": "the Materials Project"}, {"formula": "Tl2O", "space_group": "R-3m", "share_of_atoms": 0.5, "formation_energy_eV_per_atom": -0.68, "structure_is_from": "the Materials Project"}], "energy_above_that_mixture_meV_per_atom": 61}, "notes_on_the_results": {"notes": ["Through its 3 O, Tl1 shares edges with 1 Tl and 2 Hf, and corners with 4 Tl (Tl–O–Tl 82 to 156°) and 1 Hf. Through its 3 O, Tl2 shares edges with 1 Tl and 2 Hf, and corners with 4 Tl (Tl–O–Tl 80 to 156°). Through its 6 O, Hf shares edges with 4 Tl and 4 Hf, and a corner with 1 Tl.", "The strongest bonds, judged by their lengths, form chains, and the shortest contact between those is Tl–O at 3.17 Å.", "Started from a learned potential's guess instead, DFT relaxes the crystal into another form, which isn't clearly lower.", "Another structure of this formula, one built by analogy with a form of Tl₂TiO₃, in space group Pnma, lies 27 meV per atom above the crystal.", "No moments survive from a start with parallel spins.", "The band gap is indirect, from a point near k = (0, 0.18, 0.5) to a point near k = (0.49, 0.49, −0.49). The least direct gap lies at a point near k = (0.49, 0.49, −0.49). Here k is in the reciprocal axes of the conventional cell."]}, "run_times": {"relaxation_and_ground_state": ["Our DFT code, r²SCAN+rVV10 single point, 3 runs (12 atoms): from 4 s (30 k-points) to 22 s (48 k-points, spin-polarised) on 4 vCPUs, summing to 39 s.", "Our DFT code, r²SCAN+rVV10 relaxation, 4 runs (12 atoms): from 11 s (30 k-points, 7 steps) to 58 s (48 k-points, 12 steps) on 4 vCPUs, summing to 95 s.", "Our DFT code, r²SCAN+rVV10 relaxation, 3 runs (12 atoms): from 6 s to 10 s (both of those: 180 k-points, 2 steps) on 16 vCPUs, summing to 26 s.", "Our DFT code, r²SCAN+rVV10 single point with band energies, 3 runs (12 atoms, 48 k-points): from 8 s (bands at 81 k-points) to 9 s (bands at 78 k-points) on 16 vCPUs (AMD EPYC), summing to 26 s.", "Our DFT code, r²SCAN+rVV10 single point with band energies, 3 runs (12 atoms, 48 k-points): from 7 s (bands at 15 k-points) to 19 s (bands at 53 k-points) on 4 vCPUs, summing to 37 s.", "Our DFT code, r²SCAN+rVV10+SOC single point with band energies (12 atoms, 30 k-points, bands at 15 k-points): 40 s on 4 vCPUs (Intel Xeon Platinum 8259CL).", "Our DFT code, r²SCAN+rVV10+SOC single point with band energies (12 atoms, 30 k-points, with a search for the band edges over many further k-points): 15 s on 16 vCPUs (AMD EPYC).", "Together these used 32 vCPU-minutes."]}}